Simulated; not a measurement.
{"material": "amorphous Sr₀.₇Ta₀.₃O₁.₄₅ on 4H-SiC", "family": "amorphous insulators on GaN and silicon carbide", "design": {"channel": "4H-SiC", "host": "Sr", "guest": "Ta", "share": 0.3, "nitrogen": 0}, "what": "one periodic stack of amorphous Sr₀.₇Ta₀.₃O₁.₄₅ and 4H-SiC(0001), with two interfaces", "formula": "Sr28Ta12C120H24O70Si120", "method": "Quenched from the melt with the learned potential PET-MAD, and partly relaxed in r²SCAN with the channel's inner planes held. The barriers use this stack's line-up, HSE06 edges for the channel, and dielectric-dependent PBE0 edges for the vibrating glass. The channel is two mirrored halves, whose backs are capped with hydrogen and face each other across a gap.", "check_against_measurements": {"summary": "Barriers for holes were compared with 18 photoemission values from three groups, mostly of simple oxides on GaN. A change of insulator within one group's values was 0.63 eV off, against 1.03 eV for predicting no change, but among the metal oxides alone it was hardly better than predicting no change. Barriers for electrons failed the same check (1.6 eV off, no better than no change), and oxynitrides, the interface's own dipole and the other properties are unchecked.", "properties": {"barrier for holes": {"bar": "missed, with an error in a change of 0.63 eV, where 0.5 was allowed and predicting no change gives 1.03", "least_change_taken_as_resolved": "0.65 eV"}}, "failed": {"barrier for electrons": "an error in a change of 1.63 eV, against a bar of 0.50 and 1.60 for predicting no change"}}, "known_limit": "Against 12 measured cases on GaN and SiC, ten of this method's conduction edges were within about 0.8 eV, as often high as low. MgO's was about 3 eV too low, and that of an oxide of Al and Ti 1.5 eV too high. So a change in the barrier for electrons between insulators was no better than predicting none.", "caveats": ["By our own rule, a cell is partly crystallised if its cations' strongest Bragg peak is over half a perfect crystal's. Glassy ones have 0.15 to 0.4 of it, and some lie between.", "The hybrid's gaps of these glasses can miss those of real films by about 2 eV either way. Silica's is 9.9 eV against a measured 8.9 (Afanas'ev and Stesmans, 2000), and MgO's barriers on GaN are 2.3 eV for holes and 0.1 for electrons, against a measured 1.2 and 2.8 (Supardan and colleagues, 2019)."], "quench_ps": 13.8, "partly_crystallised": false, "strongest_bragg_peak_of_the_cations": 0.322, "barriers_ev": {"electrons": -1.567, "holes": 3.924}, "r2scan_gap_at_one_k_point_ev": 0.186, "largest_force_left_ev_angstrom": 0.114, "structure_from_learned_potential": {"lattice_angstrom": [[9.228, 5.328, 0.0], [-9.228, 5.328, 0.0], [0.0, 0.0, 50.004]], "sites_fractional": [["Si", 0.9954, 0.4964, 0.5479], ["Si", 0.1645, 0.83, 0.538], ["Si", 0.0001, 0.9983, 0.5486], ["Si", 0.1685, 0.3381, 0.55], ["Si", 0.3357, 0.6694, 0.5498], ["Si", 0.3295, 0.1681, 0.5489], ["Si", 0.4996, 0.5028, 0.5493], ["Si", 0.6676, 0.8426, 0.5495], ["Si", 0.4886, 0.9935, 0.5494], ["Si", 0.6659, 0.332, 0.55], ["Si", 0.8296, 0.6606, 0.5489], ["Si", 0.8376, 0.1685, 0.5473], ["C", 0.1652, 0.6632, 0.535], ["C", 0.3292, 0.0008, 0.5344], ["C", 0.1646, 0.168, 0.536], ["C", 0.3339, 0.5023, 0.536], ["C", 0.4981, 0.8345, 0.5356], ["C", 0.4998, 0.3334, 0.5365], ["C", 0.668, 0.6707, 0.5366], ["C", 0.8362, 0.0009, 0.535], ["C", 0.6623, 0.1631, 0.5369], ["C", 0.8298, 0.4969, 0.5353], ["C", 0.996, 0.8291, 0.5351], ["C", 0.0024, 0.3361, 0.5349], ["Si", 0.1667, 0.6646, 0.4969], ["Si", 0.3342, 0.0016, 0.4967], ["Si", 0.1662, 0.168, 0.4984], ["Si", 0.3337, 0.5004, 0.4985], ["Si", 0.5004, 0.8335, 0.4983], ["Si", 0.5001, 0.3337, 0.4986], ["Si", 0.6663, 0.6672, 0.4986], ["Si", 0.8338, 0.0003, 0.4979], ["Si", 0.6657, 0.1659, 0.4987], ["Si", 0.8316, 0.4984, 0.4979], ["Si", 0.9978, 0.8326, 0.4968], ["Si", 0.0006, 0.3336, 0.4979], ["C", 0.1667, 0.5, 0.4852], ["C", 0.3333, 0.8333, 0.4852], ["C", 0.1667, 1.0, 0.4852], ["C", 0.3333, 0.3333, 0.4852], ["C", 0.5, 0.6667, 0.4852], ["C", 0.5, 0.1667, 0.4852], ["C", 0.6667, 0.5, 0.4852], ["C", 0.8333, 0.8333, 0.4852], ["C", 0.6667, 1.0, 0.4852], ["C", 0.8333, 0.3333, 0.4852], ["C", 0.0, 0.6667, 0.4852], ["C", 0.0, 0.1667, 0.4852], ["Si", 0.1667, 0.5, 0.4473], ["Si", 0.3333, 0.8333, 0.4473], ["Si", 0.1667, 1.0, 0.4473], ["Si", 0.3333, 0.3333, 0.4473], ["Si", 0.5, 0.6667, 0.4473], ["Si", 0.5, 0.1667, 0.4473], ["Si", 0.6667, 0.5, 0.4473], ["Si", 0.8333, 0.8333, 0.4473], ["Si", 0.6667, 1.0, 0.4473], ["Si", 0.8333, 0.3333, 0.4473], ["Si", 0.0, 0.6667, 0.4473], ["Si", 0.0, 0.1667, 0.4473], ["C", 0.1667, 0.6667, 0.4347], ["C", 0.3333, 0.0, 0.4347], ["C", 0.1667, 0.1667, 0.4347], ["C", 0.3333, 0.5, 0.4347], ["C", 0.5, 0.8333, 0.4347], ["C", 0.5, 0.3333, 0.4347], ["C", 0.6667, 0.6667, 0.4347], ["C", 0.8333, 0.0, 0.4347], ["C", 0.6667, 0.1667, 0.4347], ["C", 0.8333, 0.5, 0.4347], ["C", 0.0, 0.8333, 0.4347], ["C", 0.0, 0.3333, 0.4347], ["Si", 0.1667, 0.6667, 0.397], ["Si", 0.3333, 0.0, 0.397], ["Si", 0.1667, 0.1667, 0.397], ["Si", 0.3333, 0.5, 0.397], ["Si", 0.5, 0.8333, 0.397], ["Si", 0.5, 0.3333, 0.397], ["Si", 0.6667, 0.6667, 0.397], ["Si", 0.8333, 0.0, 0.397], ["Si", 0.6667, 0.1667, 0.397], ["Si", 0.8333, 0.5, 0.397], ["Si", 0.0, 0.8333, 0.397], ["Si", 0.0, 0.3333, 0.397], ["C", 1.0, 0.5, 0.3845], ["C", 0.1667, 0.8333, 0.3845], ["C", 0.0, 0.0, 0.3845], ["C", 0.1667, 0.3333, 0.3845], ["C", 0.3333, 0.6667, 0.3845], ["C", 0.3333, 0.1667, 0.3845], ["C", 0.5, 0.5, 0.3845], ["C", 0.6667, 0.8333, 0.3845], ["C", 0.5, 1.0, 0.3845], ["C", 0.6667, 0.3333, 0.3845], ["C", 0.8333, 0.6667, 0.3845], ["C", 0.8333, 0.1667, 0.3845], ["Si", 1.0, 0.5, 0.3466], ["Si", 0.1667, 0.8333, 0.3466], ["Si", 0.0, 0.0, 0.3466], ["Si", 0.1667, 0.3333, 0.3466], ["Si", 0.3333, 0.6667, 0.3466], ["Si", 0.3333, 0.1667, 0.3466], ["Si", 0.5, 0.5, 0.3466], ["Si", 0.6667, 0.8333, 0.3466], ["Si", 0.5, 1.0, 0.3466], ["Si", 0.6667, 0.3333, 0.3466], ["Si", 0.8333, 0.6667, 0.3466], ["Si", 0.8333, 0.1667, 0.3466], ["C", 0.1667, 0.6667, 0.334], ["C", 0.3333, 0.0, 0.334], ["C", 0.1667, 0.1667, 0.334], ["C", 0.3333, 0.5, 0.334], ["C", 0.5, 0.8333, 0.334], ["C", 0.5, 0.3333, 0.334], ["C", 0.6667, 0.6667, 0.334], ["C", 0.8333, 0.0, 0.334], ["C", 0.6667, 0.1667, 0.334], ["C", 0.8333, 0.5, 0.334], ["C", 0.0, 0.8333, 0.334], ["C", 0.0, 0.3333, 0.334], ["H", 0.1667, 0.6667, 0.3126], ["H", 0.3333, 0.0, 0.3126], ["H", 0.1667, 0.1667, 0.3126], ["H", 0.3333, 0.5, 0.3126], ["H", 0.5, 0.8333, 0.3126], ["H", 0.5, 0.3333, 0.3126], ["H", 0.6667, 0.6667, 0.3126], ["H", 0.8333, 0.0, 0.3126], ["H", 0.6667, 0.1667, 0.3126], ["H", 0.8333, 0.5, 0.3126], ["H", 0.0, 0.8333, 0.3126], ["H", 0.0, 0.3333, 0.3126], ["Si", 0.9987, 0.4991, 0.0004], ["Si", 0.1634, 0.835, 0.0015], ["Si", 0.0046, 0.0046, 0.9986], ["Si", 0.1642, 0.3348, 0.0004], ["Si", 0.3267, 0.6685, 0.9993], ["Si", 0.3322, 0.1669, 0.0008], ["Si", 0.496, 0.5012, 0.9976], ["Si", 0.664, 0.8336, 0.9971], ["Si", 0.5006, 0.9997, 0.001], ["Si", 0.6651, 0.3348, 0.998], ["Si", 0.8343, 0.67, 0.998], ["Si", 0.836, 0.17, 0.9997], ["C", 0.1621, 0.6678, 0.0132], ["C", 0.3339, 0.0005, 0.0131], ["C", 0.168, 0.17, 0.0129], ["C", 0.3314, 0.5021, 0.012], ["C", 0.4991, 0.8334, 0.0121], ["C", 0.4991, 0.3354, 0.0117], ["C", 0.6648, 0.6674, 0.0109], ["C", 0.8327, 0.0003, 0.0112], ["C", 0.6665, 0.1679, 0.0119], ["C", 0.8316, 0.5008, 0.0117], ["C", 0.9984, 0.8358, 0.0127], ["C", 0.9993, 0.3342, 0.0135], ["Si", 0.1656, 0.6666, 0.0505], ["Si", 0.3336, 0.0001, 0.0507], ["Si", 0.1668, 0.1674, 0.0503], ["Si", 0.3334, 0.5004, 0.0498], ["Si", 0.5004, 0.8332, 0.0499], ["Si", 0.5002, 0.3345, 0.0497], ["Si", 0.6663, 0.6669, 0.0492], ["Si", 0.833, 0.9994, 0.0494], ["Si", 0.6669, 0.1671, 0.05], ["Si", 0.8327, 0.5003, 0.0496], ["Si", 0.999, 0.8334, 0.0501], ["Si", 0.9999, 0.3333, 0.0506], ["C", 0.1667, 0.5, 0.0628], ["C", 0.3333, 0.8333, 0.0628], ["C", 0.1667, 1.0, 0.0628], ["C", 0.3333, 0.3333, 0.0628], ["C", 0.5, 0.6667, 0.0628], ["C", 0.5, 0.1667, 0.0628], ["C", 0.6667, 0.5, 0.0628], ["C", 0.8333, 0.8333, 0.0628], ["C", 0.6667, 1.0, 0.0628], ["C", 0.8333, 0.3333, 0.0628], ["C", 0.0, 0.6667, 0.0628], ["C", 0.0, 0.1667, 0.0628], ["Si", 0.1667, 0.5, 0.1007], ["Si", 0.3333, 0.8333, 0.1007], ["Si", 0.1667, 1.0, 0.1007], ["Si", 0.3333, 0.3333, 0.1007], ["Si", 0.5, 0.6667, 0.1007], ["Si", 0.5, 0.1667, 0.1007], ["Si", 0.6667, 0.5, 0.1007], ["Si", 0.8333, 0.8333, 0.1007], ["Si", 0.6667, 1.0, 0.1007], ["Si", 0.8333, 0.3333, 0.1007], ["Si", 0.0, 0.6667, 0.1007], ["Si", 0.0, 0.1667, 0.1007], ["C", 0.1667, 0.6667, 0.1133], ["C", 0.3333, 0.0, 0.1133], ["C", 0.1667, 0.1667, 0.1133], ["C", 0.3333, 0.5, 0.1133], ["C", 0.5, 0.8333, 0.1133], ["C", 0.5, 0.3333, 0.1133], ["C", 0.6667, 0.6667, 0.1133], ["C", 0.8333, 0.0, 0.1133], ["C", 0.6667, 0.1667, 0.1133], ["C", 0.8333, 0.5, 0.1133], ["C", 0.0, 0.8333, 0.1133], ["C", 0.0, 0.3333, 0.1133], ["Si", 0.1667, 0.6667, 0.1511], ["Si", 0.3333, 0.0, 0.1511], ["Si", 0.1667, 0.1667, 0.1511], ["Si", 0.3333, 0.5, 0.1511], ["Si", 0.5, 0.8333, 0.1511], ["Si", 0.5, 0.3333, 0.1511], ["Si", 0.6667, 0.6667, 0.1511], ["Si", 0.8333, 0.0, 0.1511], ["Si", 0.6667, 0.1667, 0.1511], ["Si", 0.8333, 0.5, 0.1511], ["Si", 0.0, 0.8333, 0.1511], ["Si", 0.0, 0.3333, 0.1511], ["C", 1.0, 0.5, 0.1635], ["C", 0.1667, 0.8333, 0.1635], ["C", 0.0, 0.0, 0.1635], ["C", 0.1667, 0.3333, 0.1635], ["C", 0.3333, 0.6667, 0.1635], ["C", 0.3333, 0.1667, 0.1635], ["C", 0.5, 0.5, 0.1635], ["C", 0.6667, 0.8333, 0.1635], ["C", 0.5, 1.0, 0.1635], ["C", 0.6667, 0.3333, 0.1635], ["C", 0.8333, 0.6667, 0.1635], ["C", 0.8333, 0.1667, 0.1635], ["Si", 1.0, 0.5, 0.2014], ["Si", 0.1667, 0.8333, 0.2014], ["Si", 0.0, 0.0, 0.2014], ["Si", 0.1667, 0.3333, 0.2014], ["Si", 0.3333, 0.6667, 0.2014], ["Si", 0.3333, 0.1667, 0.2014], ["Si", 0.5, 0.5, 0.2014], ["Si", 0.6667, 0.8333, 0.2014], ["Si", 0.5, 1.0, 0.2014], ["Si", 0.6667, 0.3333, 0.2014], ["Si", 0.8333, 0.6667, 0.2014], ["Si", 0.8333, 0.1667, 0.2014], ["C", 0.1667, 0.6667, 0.214], ["C", 0.3333, 0.0, 0.214], ["C", 0.1667, 0.1667, 0.214], ["C", 0.3333, 0.5, 0.214], ["C", 0.5, 0.8333, 0.214], ["C", 0.5, 0.3333, 0.214], ["C", 0.6667, 0.6667, 0.214], ["C", 0.8333, 0.0, 0.214], ["C", 0.6667, 0.1667, 0.214], ["C", 0.8333, 0.5, 0.214], ["C", 0.0, 0.8333, 0.214], ["C", 0.0, 0.3333, 0.214], ["H", 0.1667, 0.6667, 0.2354], ["H", 0.3333, 0.0, 0.2354], ["H", 0.1667, 0.1667, 0.2354], ["H", 0.3333, 0.5, 0.2354], ["H", 0.5, 0.8333, 0.2354], ["H", 0.5, 0.3333, 0.2354], ["H", 0.6667, 0.6667, 0.2354], ["H", 0.8333, 0.0, 0.2354], ["H", 0.6667, 0.1667, 0.2354], ["H", 0.8333, 0.5, 0.2354], ["H", 0.0, 0.8333, 0.2354], ["H", 0.0, 0.3333, 0.2354], ["Sr", 0.9302, 0.3412, 0.8063], ["O", 0.8363, 0.6513, 0.5815], ["O", 0.1219, 0.1831, 0.8077], ["O", 0.0271, 0.676, 0.6217], ["O", 0.1592, 0.2321, 0.8685], ["Sr", 0.5808, 0.6439, 0.7902], ["Sr", 0.2154, 0.3048, 0.7636], ["O", 0.0055, 0.4894, 0.9677], ["O", 0.4797, 0.4993, 0.905], ["O", 0.0716, 0.4189, 0.7656], ["O", 0.4838, 0.4956, 0.965], ["O", 0.8856, 0.3633, 0.63], ["Sr", 0.1136, 0.9391, 0.7978], ["O", 0.101, 0.7196, 0.8659], ["O", 0.0745, 0.045, 0.6904], ["Ta", 0.0124, 0.3468, 0.9419], ["Ta", 0.4551, 0.5863, 0.6797], ["O", 0.7494, 0.8663, 0.7343], ["O", 0.1697, 0.45, 0.9181], ["O", 0.2139, 0.1289, 0.6372], ["O", 0.9243, 0.18, 0.9183], ["O", 0.9522, 0.4276, 0.6876], ["Ta", 0.3361, 0.992, 0.9475], ["Ta", 0.1394, 0.5909, 0.6923], ["O", 0.4655, 0.3867, 0.7819], ["Sr", 0.1777, 0.9153, 0.6006], ["O", 0.7092, 0.5099, 0.6287], ["O", 0.0628, 0.277, 0.6567], ["O", 0.6351, 0.2685, 0.7989], ["O", 0.3232, 0.6777, 0.5812], ["O", 0.3692, 0.2341, 0.7364], ["Sr", 0.8601, 0.9187, 0.9354], ["Sr", 0.9878, 0.3601, 0.8802], ["Sr", 0.6614, 0.113, 0.6048], ["O", 0.4724, 0.7839, 0.7742], ["Sr", 0.2071, 0.9791, 0.7224], ["O", 0.5247, 0.7865, 0.6887], ["Sr", 0.8785, 0.3085, 0.7336], ["O", 0.0156, 0.9366, 0.8429], ["O", 0.8541, 0.1765, 0.579], ["Sr", 0.0285, 0.6709, 0.9343], ["O", 0.6123, 0.5324, 0.8327], ["Sr", 0.5542, 0.303, 0.6962], ["O", 0.2689, 0.5269, 0.7023], ["O", 0.328, 0.1488, 0.9679], ["Sr", 0.6809, 0.177, 0.9347], ["O", 0.8454, 0.678, 0.9658], ["O", 0.376, 0.0428, 0.7737], ["Sr", 0.2189, 0.6697, 0.7644], ["Sr", 0.4636, 0.3294, 0.6123], ["Sr", 0.5587, 0.9446, 0.7302], ["O", 0.4936, 0.0004, 0.9664], ["Sr", 0.5457, 0.9921, 0.8029], ["O", 0.6424, 0.2027, 0.6589], ["Sr", 0.3864, 0.4505, 0.8641], ["O", 0.0265, 0.0173, 0.967], ["O", 0.0069, 0.9757, 0.5805], ["O", 0.6597, 0.3297, 0.9658], ["O", 0.3225, 0.1545, 0.5808], ["Sr", 0.3066, 0.9999, 0.879], ["O", 0.4691, 0.2287, 0.8505], ["Sr", 0.1829, 0.5347, 0.6147], ["Ta", 0.857, 0.9691, 0.7632], ["Sr", 0.4414, 0.6684, 0.9348], ["O", 0.1381, 0.7072, 0.7202], ["Sr", 0.0046, 0.1498, 0.6084], ["O", 0.3596, 0.351, 0.6799], ["Ta", 0.0385, 0.1224, 0.8414], ["O", 0.8895, 0.4075, 0.9203], ["O", 0.3808, 0.8674, 0.8404], ["O", 0.1497, 0.3317, 0.9674], ["Ta", 0.2003, 0.6989, 0.8383], ["O", 0.8841, 0.1584, 0.841], ["O", 0.6778, 0.3391, 0.5832], ["O", 0.1729, 0.8513, 0.9684], ["O", 0.4152, 0.1389, 0.9197], ["O", 0.6282, 0.5972, 0.6867], ["O", 0.1171, 0.7083, 0.8055], ["O", 0.8484, 0.1883, 0.9672], ["Ta", 0.8618, 0.5184, 0.609], ["O", 0.8272, 0.8434, 0.791], ["Ta", 0.1783, 0.2025, 0.6678], ["O", 0.4244, 0.0275, 0.7029], ["Sr", 0.4563, 0.9361, 0.6643], ["O", 0.4511, 0.9852, 0.5809], ["O", 0.2219, 0.6997, 0.6627], ["Sr", 0.8595, 0.6926, 0.864], ["O", 0.6547, 0.8331, 0.9645], ["O", 0.7942, 0.1332, 0.6973], ["O", 0.9908, 0.5014, 0.5801], ["O", 0.4356, 0.5888, 0.6434], ["Sr", 0.7952, 0.8973, 0.6863], ["Sr", 0.6752, 0.5123, 0.9339], ["O", 0.1704, 0.3451, 0.5822], ["Ta", 0.6243, 0.3616, 0.8311], ["O", 0.7918, 0.1021, 0.7701], ["Sr", 0.6556, 0.6941, 0.6103], ["O", 0.6719, 0.8679, 0.5812], ["O", 0.31, 0.6757, 0.968], ["O", 0.0536, 0.0415, 0.7556], ["O", 0.6507, 0.2941, 0.7417], ["O", 0.1879, 0.5177, 0.841], ["O", 0.2793, 0.8575, 0.9191], ["Sr", 0.3039, 0.3026, 0.9346], ["O", 0.8036, 0.4176, 0.8458], ["Ta", 0.8303, 0.2325, 0.6625], ["Ta", 0.4921, 0.2444, 0.7642], ["O", 0.5036, 0.507, 0.5814], ["O", 0.8636, 0.7288, 0.9077], ["O", 0.7883, 0.0587, 0.6444]]}, "structure_after_r2scan": {"lattice_angstrom": [[9.228, 5.328, 0.0], [-9.228, 5.328, 0.0], [0.0, 0.0, 50.004]], "sites_fractional": [["Si", 0.9971, 0.496, 0.5474], ["Si", 0.165, 0.8294, 0.5376], ["Si", 0.0005, 0.9955, 0.5485], ["Si", 0.17, 0.3381, 0.5496], ["Si", 0.3357, 0.6705, 0.5495], ["Si", 0.3289, 0.1674, 0.5487], ["Si", 0.5004, 0.5028, 0.5496], ["Si", 0.6678, 0.843, 0.5495], ["Si", 0.491, 0.9946, 0.5493], ["Si", 0.6688, 0.3313, 0.5499], ["Si", 0.8317, 0.6601, 0.5485], ["Si", 0.8421, 0.1681, 0.5475], ["C", 0.1657, 0.6628, 0.5349], ["C", 0.3303, 0.0006, 0.5347], ["C", 0.1645, 0.1672, 0.536], ["C", 0.3354, 0.503, 0.5362], ["C", 0.4988, 0.8347, 0.5357], ["C", 0.501, 0.3331, 0.5371], ["C", 0.6689, 0.6707, 0.5372], ["C", 0.8368, 0.9996, 0.5352], ["C", 0.6657, 0.1631, 0.5373], ["C", 0.8312, 0.4964, 0.5353], ["C", 0.9966, 0.8279, 0.5349], ["C", 0.004, 0.3359, 0.5349], ["Si", 0.1666, 0.6646, 0.4966], ["Si", 0.334, 0.0012, 0.4966], ["Si", 0.1659, 0.1678, 0.4983], ["Si", 0.3342, 0.5007, 0.4985], ["Si", 0.5005, 0.8335, 0.4982], ["Si", 0.5002, 0.3337, 0.4986], ["Si", 0.6666, 0.6672, 0.4987], ["Si", 0.8341, 0.0002, 0.4979], ["Si", 0.6665, 0.1656, 0.4987], ["Si", 0.8317, 0.4983, 0.4978], ["Si", 0.998, 0.8324, 0.4965], ["Si", 0.0008, 0.3335, 0.4977], ["C", 0.1667, 0.5, 0.4852], ["C", 0.3333, 0.8333, 0.4852], ["C", 0.1667, 1.0, 0.4852], ["C", 0.3333, 0.3333, 0.4852], ["C", 0.5, 0.6667, 0.4852], ["C", 0.5, 0.1667, 0.4852], ["C", 0.6667, 0.5, 0.4852], ["C", 0.8333, 0.8333, 0.4852], ["C", 0.6667, 1.0, 0.4852], ["C", 0.8333, 0.3333, 0.4852], ["C", 0.0, 0.6667, 0.4852], ["C", 0.0, 0.1667, 0.4852], ["Si", 0.1667, 0.5, 0.4473], ["Si", 0.3333, 0.8333, 0.4473], ["Si", 0.1667, 1.0, 0.4473], ["Si", 0.3333, 0.3333, 0.4473], ["Si", 0.5, 0.6667, 0.4473], ["Si", 0.5, 0.1667, 0.4473], ["Si", 0.6667, 0.5, 0.4473], ["Si", 0.8333, 0.8333, 0.4473], ["Si", 0.6667, 1.0, 0.4473], ["Si", 0.8333, 0.3333, 0.4473], ["Si", 0.0, 0.6667, 0.4473], ["Si", 0.0, 0.1667, 0.4473], ["C", 0.1667, 0.6667, 0.4347], ["C", 0.3333, 0.0, 0.4347], ["C", 0.1667, 0.1667, 0.4347], ["C", 0.3333, 0.5, 0.4347], ["C", 0.5, 0.8333, 0.4347], ["C", 0.5, 0.3333, 0.4347], ["C", 0.6667, 0.6667, 0.4347], ["C", 0.8333, 0.0, 0.4347], ["C", 0.6667, 0.1667, 0.4347], ["C", 0.8333, 0.5, 0.4347], ["C", 0.0, 0.8333, 0.4347], ["C", 0.0, 0.3333, 0.4347], ["Si", 0.1667, 0.6667, 0.397], ["Si", 0.3333, 0.0, 0.397], ["Si", 0.1667, 0.1667, 0.397], ["Si", 0.3333, 0.5, 0.397], ["Si", 0.5, 0.8333, 0.397], ["Si", 0.5, 0.3333, 0.397], ["Si", 0.6667, 0.6667, 0.397], ["Si", 0.8333, 0.0, 0.397], ["Si", 0.6667, 0.1667, 0.397], ["Si", 0.8333, 0.5, 0.397], ["Si", 0.0, 0.8333, 0.397], ["Si", 0.0, 0.3333, 0.397], ["C", 1.0, 0.5, 0.3845], ["C", 0.1667, 0.8333, 0.3845], ["C", 0.0, 0.0, 0.3845], ["C", 0.1667, 0.3333, 0.3845], ["C", 0.3333, 0.6667, 0.3845], ["C", 0.3333, 0.1667, 0.3845], ["C", 0.5, 0.5, 0.3845], ["C", 0.6667, 0.8333, 0.3845], ["C", 0.5, 1.0, 0.3845], ["C", 0.6667, 0.3333, 0.3845], ["C", 0.8333, 0.6667, 0.3845], ["C", 0.8333, 0.1667, 0.3845], ["Si", 1.0, 0.5, 0.3466], ["Si", 0.1667, 0.8333, 0.3466], ["Si", 0.0, 0.0, 0.3466], ["Si", 0.1667, 0.3333, 0.3466], ["Si", 0.3333, 0.6667, 0.3466], ["Si", 0.3333, 0.1667, 0.3466], ["Si", 0.5, 0.5, 0.3466], ["Si", 0.6667, 0.8333, 0.3466], ["Si", 0.5, 1.0, 0.3466], ["Si", 0.6667, 0.3333, 0.3466], ["Si", 0.8333, 0.6667, 0.3466], ["Si", 0.8333, 0.1667, 0.3466], ["C", 0.1667, 0.6667, 0.334], ["C", 0.3333, 0.0, 0.334], ["C", 0.1667, 0.1667, 0.334], ["C", 0.3333, 0.5, 0.334], ["C", 0.5, 0.8333, 0.334], ["C", 0.5, 0.3333, 0.334], ["C", 0.6667, 0.6667, 0.334], ["C", 0.8333, 0.0, 0.334], ["C", 0.6667, 0.1667, 0.334], ["C", 0.8333, 0.5, 0.334], ["C", 0.0, 0.8333, 0.334], ["C", 0.0, 0.3333, 0.334], ["H", 0.1667, 0.6667, 0.3126], ["H", 0.3333, 0.0, 0.3126], ["H", 0.1667, 0.1667, 0.3126], ["H", 0.3333, 0.5, 0.3126], ["H", 0.5, 0.8333, 0.3126], ["H", 0.5, 0.3333, 0.3126], ["H", 0.6667, 0.6667, 0.3126], ["H", 0.8333, 0.0, 0.3126], ["H", 0.6667, 0.1667, 0.3126], ["H", 0.8333, 0.5, 0.3126], ["H", 0.0, 0.8333, 0.3126], ["H", 0.0, 0.3333, 0.3126], ["Si", 0.9987, 0.4973, 0.0009], ["Si", 0.1636, 0.8339, 0.0023], ["Si", 0.0048, 0.0036, 0.9989], ["Si", 0.1649, 0.3336, 0.0011], ["Si", 0.3269, 0.6676, 0.9995], ["Si", 0.3323, 0.166, 0.0015], ["Si", 0.4964, 0.4998, 0.9983], ["Si", 0.6643, 0.8323, 0.9976], ["Si", 0.5009, 0.9986, 0.0016], ["Si", 0.6654, 0.3337, 0.9986], ["Si", 0.8351, 0.6693, 0.9986], ["Si", 0.8357, 0.1683, 0.0003], ["C", 0.1623, 0.6665, 0.0132], ["C", 0.3343, 0.9998, 0.0134], ["C", 0.1681, 0.1689, 0.013], ["C", 0.3318, 0.5017, 0.012], ["C", 0.4991, 0.8322, 0.0121], ["C", 0.4994, 0.3343, 0.0119], ["C", 0.6653, 0.6663, 0.011], ["C", 0.833, 0.9992, 0.0112], ["C", 0.6668, 0.167, 0.012], ["C", 0.8322, 0.4999, 0.0118], ["C", 0.9988, 0.8351, 0.0129], ["C", 0.9994, 0.3328, 0.0137], ["Si", 0.1655, 0.6663, 0.0506], ["Si", 0.3337, 0.9999, 0.0509], ["Si", 0.1668, 0.1672, 0.0505], ["Si", 0.3334, 0.5004, 0.0499], ["Si", 0.5003, 0.8329, 0.05], ["Si", 0.5002, 0.3341, 0.0499], ["Si", 0.6664, 0.6666, 0.0493], ["Si", 0.833, 0.9992, 0.0495], ["Si", 0.6669, 0.1668, 0.0502], ["Si", 0.8329, 0.5001, 0.0498], ["Si", 0.999, 0.8333, 0.0503], ["Si", 0.9999, 0.3331, 0.0508], ["C", 0.1667, 0.5, 0.0628], ["C", 0.3333, 0.8333, 0.0628], ["C", 0.1667, 1.0, 0.0628], ["C", 0.3333, 0.3333, 0.0628], ["C", 0.5, 0.6667, 0.0628], ["C", 0.5, 0.1667, 0.0628], ["C", 0.6667, 0.5, 0.0628], ["C", 0.8333, 0.8333, 0.0628], ["C", 0.6667, 1.0, 0.0628], ["C", 0.8333, 0.3333, 0.0628], ["C", 0.0, 0.6667, 0.0628], ["C", 0.0, 0.1667, 0.0628], ["Si", 0.1667, 0.5, 0.1007], ["Si", 0.3333, 0.8333, 0.1007], ["Si", 0.1667, 1.0, 0.1007], ["Si", 0.3333, 0.3333, 0.1007], ["Si", 0.5, 0.6667, 0.1007], ["Si", 0.5, 0.1667, 0.1007], ["Si", 0.6667, 0.5, 0.1007], ["Si", 0.8333, 0.8333, 0.1007], ["Si", 0.6667, 1.0, 0.1007], ["Si", 0.8333, 0.3333, 0.1007], ["Si", 0.0, 0.6667, 0.1007], ["Si", 0.0, 0.1667, 0.1007], ["C", 0.1667, 0.6667, 0.1133], ["C", 0.3333, 0.0, 0.1133], ["C", 0.1667, 0.1667, 0.1133], ["C", 0.3333, 0.5, 0.1133], ["C", 0.5, 0.8333, 0.1133], ["C", 0.5, 0.3333, 0.1133], ["C", 0.6667, 0.6667, 0.1133], ["C", 0.8333, 0.0, 0.1133], ["C", 0.6667, 0.1667, 0.1133], ["C", 0.8333, 0.5, 0.1133], ["C", 0.0, 0.8333, 0.1133], ["C", 0.0, 0.3333, 0.1133], ["Si", 0.1667, 0.6667, 0.1511], ["Si", 0.3333, 0.0, 0.1511], ["Si", 0.1667, 0.1667, 0.1511], ["Si", 0.3333, 0.5, 0.1511], ["Si", 0.5, 0.8333, 0.1511], ["Si", 0.5, 0.3333, 0.1511], ["Si", 0.6667, 0.6667, 0.1511], ["Si", 0.8333, 0.0, 0.1511], ["Si", 0.6667, 0.1667, 0.1511], ["Si", 0.8333, 0.5, 0.1511], ["Si", 0.0, 0.8333, 0.1511], ["Si", 0.0, 0.3333, 0.1511], ["C", 1.0, 0.5, 0.1635], ["C", 0.1667, 0.8333, 0.1635], ["C", 0.0, 0.0, 0.1635], ["C", 0.1667, 0.3333, 0.1635], ["C", 0.3333, 0.6667, 0.1635], ["C", 0.3333, 0.1667, 0.1635], ["C", 0.5, 0.5, 0.1635], ["C", 0.6667, 0.8333, 0.1635], ["C", 0.5, 1.0, 0.1635], ["C", 0.6667, 0.3333, 0.1635], ["C", 0.8333, 0.6667, 0.1635], ["C", 0.8333, 0.1667, 0.1635], ["Si", 1.0, 0.5, 0.2014], ["Si", 0.1667, 0.8333, 0.2014], ["Si", 0.0, 0.0, 0.2014], ["Si", 0.1667, 0.3333, 0.2014], ["Si", 0.3333, 0.6667, 0.2014], ["Si", 0.3333, 0.1667, 0.2014], ["Si", 0.5, 0.5, 0.2014], ["Si", 0.6667, 0.8333, 0.2014], ["Si", 0.5, 1.0, 0.2014], ["Si", 0.6667, 0.3333, 0.2014], ["Si", 0.8333, 0.6667, 0.2014], ["Si", 0.8333, 0.1667, 0.2014], ["C", 0.1667, 0.6667, 0.214], ["C", 0.3333, 0.0, 0.214], ["C", 0.1667, 0.1667, 0.214], ["C", 0.3333, 0.5, 0.214], ["C", 0.5, 0.8333, 0.214], ["C", 0.5, 0.3333, 0.214], ["C", 0.6667, 0.6667, 0.214], ["C", 0.8333, 0.0, 0.214], ["C", 0.6667, 0.1667, 0.214], ["C", 0.8333, 0.5, 0.214], ["C", 0.0, 0.8333, 0.214], ["C", 0.0, 0.3333, 0.214], ["H", 0.1667, 0.6667, 0.2354], ["H", 0.3333, 0.0, 0.2354], ["H", 0.1667, 0.1667, 0.2354], ["H", 0.3333, 0.5, 0.2354], ["H", 0.5, 0.8333, 0.2354], ["H", 0.5, 0.3333, 0.2354], ["H", 0.6667, 0.6667, 0.2354], ["H", 0.8333, 0.0, 0.2354], ["H", 0.6667, 0.1667, 0.2354], ["H", 0.8333, 0.5, 0.2354], ["H", 0.0, 0.8333, 0.2354], ["H", 0.0, 0.3333, 0.2354], ["Sr", 0.9489, 0.3437, 0.8071], ["O", 0.8407, 0.6481, 0.5815], ["O", 0.1681, 0.1659, 0.8126], ["O", 0.0311, 0.6732, 0.6223], ["O", 0.1796, 0.1979, 0.8724], ["Sr", 0.6155, 0.6334, 0.7896], ["Sr", 0.256, 0.2933, 0.7709], ["O", 0.0045, 0.4832, 0.968], ["O", 0.4899, 0.4997, 0.9053], ["O", 0.1166, 0.4123, 0.7679], ["O", 0.4846, 0.4926, 0.9655], ["O", 0.898, 0.3618, 0.6304], ["Sr", 0.1158, 0.9088, 0.8015], ["O", 0.125, 0.7365, 0.8609], ["O", 0.1009, 0.0495, 0.6916], ["Ta", 0.0113, 0.3394, 0.9433], ["Ta", 0.479, 0.5883, 0.6827], ["O", 0.7945, 0.8736, 0.7326], ["O", 0.1699, 0.4372, 0.9185], ["O", 0.2402, 0.1321, 0.6383], ["O", 0.921, 0.1726, 0.9185], ["O", 0.9758, 0.4292, 0.6876], ["Ta", 0.3359, 0.992, 0.9486], ["Ta", 0.1606, 0.5975, 0.692], ["O", 0.5257, 0.3668, 0.7892], ["Sr", 0.1941, 0.9086, 0.5977], ["O", 0.7163, 0.5042, 0.6291], ["O", 0.0795, 0.2725, 0.657], ["O", 0.6651, 0.2385, 0.7986], ["O", 0.3218, 0.684, 0.5811], ["O", 0.4147, 0.2456, 0.7415], ["Sr", 0.8604, 0.9108, 0.9362], ["Sr", 0.9948, 0.3486, 0.8823], ["Sr", 0.6729, 0.1051, 0.6039], ["O", 0.5157, 0.7752, 0.7749], ["Sr", 0.2397, 0.9838, 0.7232], ["O", 0.5524, 0.7899, 0.6917], ["Sr", 0.9304, 0.3058, 0.733], ["O", 0.0019, 0.9161, 0.8435], ["O", 0.8673, 0.1763, 0.5793], ["Sr", 0.0327, 0.6676, 0.9358], ["O", 0.6195, 0.5302, 0.8334], ["Sr", 0.584, 0.3127, 0.6967], ["O", 0.2888, 0.5359, 0.704], ["O", 0.3281, 0.1473, 0.9683], ["Sr", 0.6798, 0.1764, 0.9349], ["O", 0.8477, 0.6779, 0.9662], ["O", 0.425, 0.0219, 0.7699], ["Sr", 0.2648, 0.6658, 0.7624], ["Sr", 0.4755, 0.3246, 0.6103], ["Sr", 0.6018, 0.9636, 0.7301], ["O", 0.494, 0.999, 0.9665], ["Sr", 0.5838, 0.9761, 0.8047], ["O", 0.6623, 0.2041, 0.661], ["Sr", 0.3981, 0.4378, 0.8651], ["O", 0.0275, 0.0171, 0.9672], ["O", 0.0064, 0.9666, 0.5804], ["O", 0.661, 0.3278, 0.9662], ["O", 0.3171, 0.1517, 0.5808], ["Sr", 0.3048, 0.0058, 0.8808], ["O", 0.4879, 0.225, 0.8484], ["Sr", 0.187, 0.5306, 0.6132], ["Ta", 0.8921, 0.963, 0.7628], ["Sr", 0.447, 0.6631, 0.9365], ["O", 0.1576, 0.708, 0.7208], ["Sr", 0.0233, 0.1476, 0.6076], ["O", 0.3754, 0.3524, 0.6824], ["Ta", 0.0585, 0.1109, 0.8438], ["O", 0.8928, 0.4053, 0.92], ["O", 0.4142, 0.8433, 0.8401], ["O", 0.1504, 0.3286, 0.9679], ["Ta", 0.2264, 0.6901, 0.8376], ["O", 0.9156, 0.1628, 0.8408], ["O", 0.6852, 0.3378, 0.5834], ["O", 0.1739, 0.8501, 0.9689], ["O", 0.4206, 0.1406, 0.9202], ["O", 0.6415, 0.585, 0.6928], ["O", 0.1563, 0.6993, 0.8033], ["O", 0.8484, 0.1861, 0.9673], ["Ta", 0.8678, 0.5179, 0.6083], ["O", 0.858, 0.8262, 0.789], ["Ta", 0.2, 0.2038, 0.6683], ["O", 0.4546, 0.0327, 0.7036], ["Sr", 0.4858, 0.9362, 0.6648], ["O", 0.4575, 0.9916, 0.5812], ["O", 0.2465, 0.7071, 0.6628], ["Sr", 0.8626, 0.671, 0.8649], ["O", 0.6553, 0.8304, 0.9647], ["O", 0.8227, 0.1329, 0.6975], ["O", 0.9946, 0.4994, 0.58], ["O", 0.4739, 0.6008, 0.6465], ["Sr", 0.8246, 0.9066, 0.6849], ["Sr", 0.6793, 0.51, 0.9355], ["O", 0.1759, 0.3471, 0.5821], ["Ta", 0.6259, 0.3564, 0.8261], ["O", 0.8331, 0.0976, 0.7709], ["Sr", 0.6697, 0.697, 0.6088], ["O", 0.6702, 0.8694, 0.5815], ["O", 0.3096, 0.674, 0.9679], ["O", 0.0918, 0.0382, 0.7584], ["O", 0.692, 0.274, 0.7413], ["O", 0.1944, 0.5022, 0.8433], ["O", 0.2729, 0.861, 0.919], ["Sr", 0.307, 0.3016, 0.9353], ["O", 0.8133, 0.4245, 0.8395], ["Ta", 0.8503, 0.2344, 0.6618], ["Ta", 0.5403, 0.2241, 0.7651], ["O", 0.5052, 0.508, 0.582], ["O", 0.8748, 0.7249, 0.9078], ["O", 0.7996, 0.0548, 0.6448]]}, "definitions": "The barrier for holes is the channel's valence edge less the insulator's, and that for electrons is the insulator's conduction edge less the channel's. By our own rule, the glass's valence edge passes over one filled level for every 20 anions, which in oxides usually puts it 0.2 to 0.7 eV under the highest, and with nitrogen can put it further. Its conduction edge passes over up to as many empty levels that are spread over fewer than ten atoms.", "run_times": ["r²SCAN and HSE06 on the channel's crystal (8 atoms): 8 s on 16 vCPUs (Intel Xeon).", "melt, quench and vibrations of the glass with PET-MAD, 6 runs (98 atoms): 1,728 to 2,597 s each on 4 vCPUs (AMD EPYC).", "r²SCAN relaxation of the glass in the DFT code, 6 runs (98 atoms): 330 to 1,029 s each on 16 vCPUs (AMD EPYC, Intel Xeon).", "levels of the glass in the DFT code, once with HSE06 and twice with dielectric-dependent PBE0, 6 runs (98 atoms): 235 to 674 s each on 16 vCPUs (AMD EPYC, Intel Xeon).", "melt and quench of the insulator on the channel with PET-MAD, 10 runs (278 atoms): 995 to 1,863 s each on 16 vCPUs (AMD EPYC).", "r²SCAN relaxation of the stack in the DFT code, 10 runs (374 atoms): 281 to 1,014 s each on 16 vCPUs (AMD EPYC, Intel Xeon)."]}